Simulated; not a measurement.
{"formula": "CoNbO4", "space_group": "C2/m", "property": "Seebeck coefficient against doping and temperature", "of": {"carriers": "holes"}, "method": {"name": "Boltzmann equation at a constant relaxation time, on HSE06's bands with spin–orbit coupling, as our own script fitted them to its levels and r²SCAN's", "program": "The DFT code and BoltzTraP2 26.3.1", "known_error": "In our only tests with gaps over 1 eV in r²SCAN, on three oxides and TiCoSb, whose gaps reach 2.2 eV, it fell short of all 14 measured coefficients, typically by a third."}, "notes": ["BoltzTraP2 interpolated the bands from 481 k-points that symmetry leaves distinct, and misses further points near the edges by about 1 meV.", "Each mass is that of one parabolic band with as many holes and the same conductivity or Seebeck coefficient.", "The values without an axis are for grains of all orientations side by side. In so low a symmetry the axes are the conductivity's principal ones, which are found anew at each doping and temperature.", "While one sign of carrier conducts, the coefficient depends on how the relaxation time changes with energy, and not on its length. The second set of values has scattering in proportion to the density of states, which in doped crystals missed measurements by more, nearly always falling short, and sometimes had the wrong sign.", "Doping only moves the Fermi level in the static crystal's bands, which is crude at 10²¹ per cm³. Phonon drag and polarons are left out, and whether the crystal can be so doped or so heated isn't calculated.", "The remaining notes are on the crystal's structure and ground state.", "In a compound of low-spin Fe, Co or Ni without moments, the gap in r²SCAN+U can be too wide as well as too narrow."], "caution": "Some of these results are doubtful; see the notes after them.", "values": {"net_doping_per_cm3": [1e+18, 1e+19, 1e+20, 1e+21], "seebeck_coefficient_microvolt_per_K": {"300 K": [647, 450, 256, 102], "600 K": [757, 559, 363, 181], "900 K": [823, 624, 427, 236]}, "seebeck_coefficient_with_scattering_by_density_of_states_microvolt_per_K": {"300 K": [599, 401, 209, 4], "600 K": [678, 480, 282, 87], "900 K": [737, 539, 340, 145]}, "seebeck_coefficient_by_axis_microvolt_per_K": {"best conducting": {"300 K": [649, 451, 257, 99], "600 K": [753, 555, 358, 175], "900 K": [814, 616, 418, 226]}, "second": {"300 K": [635, 438, 245, 92], "600 K": [749, 551, 355, 177], "900 K": [822, 624, 427, 241]}, "third": {"300 K": [666, 468, 274, 145], "600 K": [807, 609, 413, 232], "900 K": [876, 678, 480, 284]}}, "conductivity_over_relaxation_time_1e18_per_ohm_m_s": {"300 K": [0.018, 0.18, 1.9, 17], "600 K": [0.013, 0.13, 1.2, 10], "900 K": [0.0081, 0.081, 0.8, 7.2]}, "conductivity_over_relaxation_time_by_axis_1e18_per_ohm_m_s": {"best conducting": {"300 K": [0.041, 0.41, 4.2, 37], "600 K": [0.028, 0.28, 2.7, 23], "900 K": [0.017, 0.17, 1.7, 15]}, "second": {"300 K": [0.01, 0.1, 1.0, 8.1], "600 K": [0.0064, 0.064, 0.62, 5.1], "900 K": [0.004, 0.04, 0.4, 3.6]}, "third": {"300 K": [0.0038, 0.038, 0.4, 4.2], "600 K": [0.0035, 0.035, 0.34, 3.3], "900 K": [0.0029, 0.029, 0.28, 2.7]}}, "fermi_level_below_the_valence_band_top_eV": {"300 K": [-0.13, -0.07, 0.0, 0.1], "600 K": [-0.33, -0.21, -0.09, 0.04], "900 K": [-0.57, -0.39, -0.21, -0.02]}, "conductivity_mass_in_electron_masses": {"300 K": [1.5, 1.5, 1.5, 1.7], "600 K": [2.2, 2.2, 2.3, 2.7], "900 K": [3.5, 3.5, 3.5, 3.9]}, "seebeck_mass_in_electron_masses": {"300 K": [3.3, 3.3, 3.3, 3.7], "600 K": [3.9, 3.9, 3.9, 4.1], "900 K": [4.3, 4.3, 4.3, 4.3]}, "highest_power_factor_over_relaxation_time_1e10_W_per_m_K2_s": {"300 K": 18, "600 K": 34, "900 K": 40}, "doping_at_that_power_factor_per_cm3": {"300 K": 5e+20, "600 K": 1e+21, "900 K": 1e+21}, "seebeck_coefficient_at_that_power_factor_microvolt_per_K": {"300 K": 132, "600 K": 181, "900 K": 236}, "gap_of_these_bands_eV": 3.38}, "structure": {"cell": {"a": 12.075, "b": 3.803, "c": 6.456, "beta": 107.86}, "sites": [["Co", "4i", 0.2052, 0, 0.3283], ["Nb", "4i", 0.1049, 0, 0.7365], ["O", "4i", 0.0569, 0, 0.3625], ["O", "4i", 0.1438, 0, 0.026], ["O", "4i", 0.2639, 0, 0.6395], ["O", "4i", 0.3587, 0, 0.3025]], "relaxed_in": "r²SCAN+U (U = 2.3 eV on Co)", "starting_structure": "a measured one from the Crystallography Open Database"}, "ground_state": {"method": "r²SCAN+U", "program": "dft", "energy_above_hull_meV_per_atom": 48, "magnetic_order": "none"}, "notes_on_the_results": {"notes": ["The bands are r²SCAN's, corrected by a fit to HSE06's own levels at 67 k-points. Near the edges the fit misses a point that is left out of it by about 23 meV, on average.", "The bands have a gap of 3.38 eV, against a gap of 1.17 eV in r²SCAN with spin–orbit coupling.", "Within 0.3 eV of their top, the valence bands have maxima at the zone-boundary point k = (0, 0, 0.5) (one valley), at a point near k = (0.43, 0.52, −0.2) (4 valleys, 0.12 eV lower), at the zone-boundary point k = (0.5, 0.5, 0) (one valley, 0.20 eV lower) and at the zone-boundary point k = (0.5, 0.5, 0) (one valley, 0.28 eV lower). Here k is in the reciprocal axes of the conventional cell. Near the valence band's top the fit misses one of HSE06's own levels by 121 meV, so a valley there may be only the fit's, and the holes' masses and coefficients may be well off. Near the conduction band's bottom the fit misses one of HSE06's own levels by 26 meV. Valleys with a barrier of under 15 meV between them count as one.", "The highest power factor is sought among the dopings of 10¹⁷ to 10²¹ per cm³ that give the coefficient the carriers' own sign, and leave the Fermi level within 0.5 eV of the gap. At 600 and 900 K it is still rising at one of those limits."]}, "run_times": {"this_property": ["r²SCAN single point, 2 runs (12 atoms): 6 s (72 k-points) and 15 s (270 k-points) on 4 vCPUs (AMD EPYC).", "r²SCAN single point with band energies (12 atoms, 72 k-points, bands at 142 k-points): 7 s on 16 vCPUs (AMD EPYC).", "r²SCAN single point with band energies, 2 runs (12 atoms, 72 k-points): 9 s (bands at 22 k-points) and 11 s (bands at 28 k-points) on 4 vCPUs (AMD EPYC).", "r²SCAN+SOC single point with band energies, 8 runs (12 atoms, 72 k-points): from 9 s (bands at 17 k-points) to 24 s (bands at 126 k-points) on 16 vCPUs (AMD EPYC), summing to 2.1 min.", "Gaussian-process model of a hybrid's correction to the bands, 5 runs: 3 to 4 s each on 4 vCPUs (AMD EPYC), summing to 19 s.", "HSE06+SOC single point with band energies, 4 runs (12 atoms, 36 k-points, light settings): from 49 s (bands at 12 k-points) to 61 s (bands at 18 k-points) on 16 vCPUs (AMD EPYC), summing to 3.6 min.", "BoltzTraP2, band interpolation and Boltzmann transport (12 atoms, 10 bands, 481 irreducible k-points): 10 s on 4 vCPUs (AMD EPYC).", "BoltzTraP2, band interpolation and search for valleys (12 atoms, 10 bands, 481 irreducible k-points): 8 s on 4 vCPUs (AMD EPYC).", "Together these used 1.7 vCPU-hours."]}}